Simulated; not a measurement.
{"property": "core-level binding energies and their shifts (XPS)", "surface": "bare bixbyite In₂O₃(111)", "species": "TaCl5 (tantalum pentachloride), after a reaction on the surface. It is split into Cl4Ta (bonded to the surface's In and O) and Cl (bonded to the surface's In). Within the adsorbate 1 Ta–Cl bond opened. Within the slab 2 In–O bonds opened.", "structure_from": "r²SCAN+rVV10 in our DFT code relaxed it, after a search with a learned potential. That search was for the whole adsorbate and met this product on the way, so other products may lie lower, and the barrier to it wasn't calculated. In that functional it lies at -3.84 eV from the clean slab and the free adsorbate.", "series": ["Core levels of the products of the adsorption of compounds of Ta on bare bixbyite In₂O₃(111), changing the ligands", "Core levels of the products of the adsorption of the compounds MCl5 on bare bixbyite In₂O₃(111), changing the central atom M", "Core levels of the products of the adsorption of TaCl5 on bare oxides, changing the oxide", "Core levels of the products of the adsorption of TaCl5 on bixbyite In₂O₃(111), changing how the surface is ended"], "slab": "The slab was cut from the bulk crystal, with 3 trilayers, of which the lowest is held. Its back is bare and relaxed. Here its cell has 72 O, 48 In, Ta and 5 Cl in all, on 1.78 nm², which makes 0.56 of the added species per nm².", "definition": "A binding energy is the energy that takes one electron out of that atom's core shell, with the other electrons relaxed and the nuclei held, as in the main line of an X-ray photoelectron spectrum (XPS). It counts from the clean face's vacuum level, with the substrate's own lines held where they are on the clean face, as spectra are aligned in practice. A measured spectrum counts from the sample's Fermi level, and so lies several eV lower, so it's the distances between the lines here, the substrate's included, that compare with one. A shift is this line less the other, so that a positive one is a higher binding energy. Its initial-state part is the change in the depth of the shell's Kohn–Sham level without a hole, and its final-state part is the rest, which is negative where the hole is better screened. Satellites, multiplets and vibrations are left out.", "method": "Plane-wave PAW DFT in VASP 6.6.1, in r²SCAN, HSE06 and PBEsol, all on that one structure, with a cutoff of 450 eV, real-space projectors, Gaussian smearing of 0.05 eV, the Γ point, and the Coulomb kernel cut off across the vacuum. The PAW files are O, In_d, Ta_pv and Cl_GW. Each energy is the difference of two self-consistent total energies, with and without the hole (ΔSCF). The hole is spherical and has no spin, and the rest of the core is frozen. The runs have no spin. The electron leaves the slab. Our own classical correction turns the thin slab, with a hole in every cell, into a thick solid with one hole. It treats the hole as a charge in a layered dielectric (after Komsa and Pasquarello, Phys. Rev. Lett. 110, 095505, 2013), whose permittivity is the slab's own answer to a field in r²SCAN. With a hole the bands' fillings are held, with few or no empty bands, so VASP's warnings of too few bands and of their order are expected. The energy is minimised until a step gains under 3 meV, or for at most 16 steps (twice, if those still gain over 30), in PBEsol from the ground state's orbitals, and then in each other functional from the last one's. That aims at the state which grows out of the ground state, though where the hole pulls an empty level down, electrons can drift into it. Charges are Bader's, from critic2, and count the hole's own. They're only a rough guide to a shift, since a hole makes its atom's basin swell, and the border between two atoms of one element moves easily. So a species' gain of Bader electrons overstates what the hole draws from the slab, most of all where its atom is bonded to the surface. A bond here is a distance within about 0.4 Å of the sum of two covalent radii.", "scale": "The calculation gives only differences, so each functional is made to match one measured line of each element, which no shift depends on: Ta 4f7/2 at 21.6 eV from the Fermi level in tantalum (as given by the X-Ray Data Booklet), with HSE06 made to match r²SCAN on TaCl5 gas instead; Cl 2p3/2 at 207.39 eV in HCl gas (as given by Beach, 1985); In 3d5/2 at 443.9 eV from the Fermi level in indium (as given by the X-Ray Data Booklet), with HSE06 made to match r²SCAN on InMe3 gas instead; O 1s at 539.9 eV in H2O gas (as given by Ozaki et al., 2016). ", "known_errors": "Our lab check was on OH, water and small molecules on oxides, half of them on TiO₂. r²SCAN missed 14 measured shifts between two lines of one element in one sample by 0.30 eV on average, or 11% of their mean size (HSE06 by 0.31 eV and PBEsol by 0.29 eV), and by 1.1 at most, and had the right sign in 14 of the 14 of 0.2 eV or more. It missed 4 distances between lines of unlike elements by 0.34 eV on average, or 0.16% (HSE06 by 0.26 eV and PBEsol by 0.53 eV), and by 0.5 at most. That met our own marks. It had no case like this one, with such a species on this sort of substrate, so these values' errors may be larger. A transition metal's own line in a compound is less sure: r²SCAN missed 6 measured shifts of Ti, Cr, Fe and Co between gases by 0.45 eV on average, or 18% (HSE06 by 0.30 eV). The scale of Ta and In is set in a metallic crystal, and carries over to other materials less well. On such scales r²SCAN's binding energies of gases were off from measurements by -0.1 to +0.1 eV for Sn, -1.2 to -0.3 eV for Ti, -1.1 to -0.3 eV for Cr, +0.3 to +0.4 eV for Fe and +0.2 to +0.9 eV for Co (at most 0.3%), and no other element was tested. A distance between such a line and another element's has that error too, and shifts between like compounds should be surer. On the molecules by which we chose the PAW files, r²SCAN's shifts differed on average from those of all-electron PySCF, whose whole core relaxes, by 0.19 eV for Ta (6%; 3 molecules; 0.07 eV in the final-state part alone), 0.09 eV for Cl (3%; 7 molecules; 0.03 eV in the final-state part alone), 0.04 eV for In (2%; 3 molecules; 0.08 eV in the final-state part alone) and 0.03 eV for O (2%; 8 molecules; 0.05 eV in the final-state part alone). In tests on a few insulators and semiconductors, a line moved by 0.03 eV on average and 0.16 at most with the holes twice as far apart, at the same coverage (21 holes, in PBEsol); by 0.03 eV on average and 0.10 at most with a thicker slab (9 holes, in PBEsol); by 0.01 eV on average and 0.08 at most with a finer k-mesh (15 holes, in PBEsol); by 0.03 eV on average and 0.13 at most with a cutoff of 600 eV and exact projectors (9 holes, in r²SCAN). Between our thin slabs of one compound, the distance of the substrate's own lines from each other varies by up to about 0.4 eV (0.7 in SrTiO₃). No shift of a surface species from a free molecule was checked against measurements, and such a one also has the error of the face's vacuum level. The lines are for this coverage, and include the field of the species in the other cells. In three PBEsol tests outside metals, a quarter of the coverage moved a line by 0.14 to 0.37 eV, or 14 to 27% of the species' change to the vacuum level. A line also depends on its structure: bonds 0.02 Å shorter moved one molecule's Hf 4f by 0.22 eV.", "not_calculated": "The lines of 1 further sort of atom in or beside the species.", "substrate": {"about": "Its own lines are of a hole on one atom near the clean slab's middle, which is only 4 Å under its outermost atoms, moved by their initial-state shifts to the mean of that element's atoms there.", "binding_energy_eV": {"In 3d5/2": {"r²SCAN": 449.37, "HSE06": 449.38, "PBEsol": 449.3}, "O 1s": {"r²SCAN": 534.94, "HSE06": 534.9, "PBEsol": 535.11}}, "standard_deviation_of_those_atoms'_levels_in_r²SCAN_eV": {"In": 0.1, "O": 0.14}, "electronic_permittivity_in_the_slab's_middle_in_r²SCAN": 4.5, "change_of_the_vacuum_level_from_the_clean_face's_in_r²SCAN_eV": 0.79}, "lines": [{"line": "Ta 4f7/2", "atom": "Ta1", "which_is": "Ta in Cl4Ta, bonded to 4 Cl, and to 2 O of the surface", "atoms_like_it_with_itself": 1, "bond_lengths_ang": {"Cl": [2.3, 2.31, 2.55, 2.85], "surface O": [1.77, 2.05]}, "height_over_the_clean_face's_outermost_heavy_atom_ang": 1.5, "binding_energy_eV": {"r²SCAN": 31.46, "HSE06": 31.45, "PBEsol": 30.88}, "shifts": [{"from": "free TaCl5's Ta bonded to 5 Cl", "eV": {"r²SCAN": -2.38, "HSE06": -2.39, "PBEsol": -2.37}, "initial-state_part_in_r²SCAN_eV": -1.36, "final-state_part_in_r²SCAN_eV": -1.02}], "in_r²SCAN": {"bader_charge_without_and_with_the_hole_e": [2.62, 2.41], "species'_gain_of_bader_electrons_with_the_hole": 0.58, "correction_for_the_hole's_images_already_included_eV": 1.96}}, {"line": "Cl 2p3/2", "atom": "Cl2", "which_is": "Cl, bonded to 2 In of the surface", "atoms_like_it_with_itself": 1, "bond_lengths_ang": {"surface In": [2.52, 2.76]}, "height_over_the_clean_face's_outermost_heavy_atom_ang": 0.9, "binding_energy_eV": {"r²SCAN": 203.39, "HSE06": 203.37, "PBEsol": 203.44}, "shifts": [{"from": "free TaCl5's Cl bonded to Ta (the mean of 5 such atoms, at 205.97 eV in r²SCAN, which lie from 205.54 to 206.26)", "eV": {"r²SCAN": -2.57, "HSE06": -2.63, "PBEsol": -2.53}, "initial-state_part_in_r²SCAN_eV": -1.33, "final-state_part_in_r²SCAN_eV": -1.24}], "in_r²SCAN": {"bader_charge_without_and_with_the_hole_e": [-0.62, 0.04], "species'_gain_of_bader_electrons_with_the_hole": 0.27, "correction_for_the_hole's_images_already_included_eV": 1.83}}, {"line": "Cl 2p3/2", "atom": "Cl3", "which_is": "Cl in Cl4Ta, bonded to Ta, and to In of the surface", "atoms_like_it_with_itself": 1, "bond_lengths_ang": {"Ta": [2.85], "surface In": [2.52]}, "height_over_the_clean_face's_outermost_heavy_atom_ang": 1.4, "binding_energy_eV": {"r²SCAN": 203.44, "HSE06": 203.44, "PBEsol": 203.45}, "shifts": [{"from": "free TaCl5's Cl bonded to Ta (the mean of 5 such atoms, at 205.97 eV in r²SCAN, which lie from 205.54 to 206.26)", "eV": {"r²SCAN": -2.52, "HSE06": -2.56, "PBEsol": -2.51}, "initial-state_part_in_r²SCAN_eV": -1.43, "final-state_part_in_r²SCAN_eV": -1.09}], "in_r²SCAN": {"bader_charge_without_and_with_the_hole_e": [-0.67, 0.03], "species'_gain_of_bader_electrons_with_the_hole": 0.27, "correction_for_the_hole's_images_already_included_eV": 1.91}}, {"line": "Cl 2p3/2", "atom": "Cl4", "which_is": "Cl in Cl4Ta, bonded to Ta, and to In of the surface", "atoms_like_it_with_itself": 1, "bond_lengths_ang": {"Ta": [2.55], "surface In": [2.51]}, "height_over_the_clean_face's_outermost_heavy_atom_ang": 1.2, "binding_energy_eV": {"r²SCAN": 204.09, "HSE06": 204.1, "PBEsol": 204.1}, "shifts": [{"from": "free TaCl5's Cl bonded to Ta (the mean of 5 such atoms, at 205.97 eV in r²SCAN, which lie from 205.54 to 206.26)", "eV": {"r²SCAN": -1.88, "HSE06": -1.9, "PBEsol": -1.86}, "initial-state_part_in_r²SCAN_eV": -0.73, "final-state_part_in_r²SCAN_eV": -1.15}], "in_r²SCAN": {"bader_charge_without_and_with_the_hole_e": [-0.61, 0.04], "species'_gain_of_bader_electrons_with_the_hole": 0.28, "correction_for_the_hole's_images_already_included_eV": 1.91}}, {"line": "Cl 2p3/2", "atom": "Cl5", "which_is": "Cl in Cl4Ta, bonded to Ta", "atoms_like_it_with_itself": 2, "bond_lengths_ang": {"Ta": [2.3]}, "height_over_the_clean_face's_outermost_heavy_atom_ang": 3.7, "binding_energy_eV": {"r²SCAN": 203.83, "HSE06": 203.84, "PBEsol": 203.87}, "shifts": [{"from": "free TaCl5's Cl bonded to Ta (the mean of 5 such atoms, at 205.97 eV in r²SCAN, which lie from 205.54 to 206.26)", "eV": {"r²SCAN": -2.14, "HSE06": -2.16, "PBEsol": -2.1}, "initial-state_part_in_r²SCAN_eV": -1.23, "final-state_part_in_r²SCAN_eV": -0.91}], "in_r²SCAN": {"bader_charge_without_and_with_the_hole_e": [-0.54, 0.11], "species'_gain_of_bader_electrons_with_the_hole": 0.32, "range_of_the_like_atoms'_initial-state_shifts_from_this_one_eV": [0.0, 0.27], "correction_for_the_hole's_images_already_included_eV": 2.14}}, {"line": "In 3d5/2", "atom": "In6", "which_is": "surface In bonded to 5 O, and to Cl of the species", "atoms_like_it_with_itself": 2, "bond_lengths_ang": {"O": [2.09, 2.13, 2.18, 2.2, 2.29], "species Cl": [2.52]}, "height_over_the_clean_face's_outermost_heavy_atom_ang": -1.0, "binding_energy_eV": {"r²SCAN": 449.47, "HSE06": 449.48, "PBEsol": 449.38}, "shifts": [{"from": "the substrate's own line", "eV": {"r²SCAN": 0.1, "HSE06": 0.09, "PBEsol": 0.09}, "initial-state_part_in_r²SCAN_eV": 0.04, "final-state_part_in_r²SCAN_eV": 0.06}], "in_r²SCAN": {"bader_charge_without_and_with_the_hole_e": [1.91, 2.35], "correction_for_the_hole's_images_already_included_eV": 1.74}}, {"line": "In 3d5/2", "atom": "In7", "which_is": "surface In bonded to 5 O, and to Cl of the species", "atoms_like_it_with_itself": 1, "bond_lengths_ang": {"O": [2.09, 2.17, 2.19, 2.26, 2.28], "species Cl": [2.51]}, "height_over_the_clean_face's_outermost_heavy_atom_ang": -1.3, "binding_energy_eV": {"r²SCAN": 449.9, "HSE06": 449.92, "PBEsol": 449.77}, "shifts": [{"from": "the substrate's own line", "eV": {"r²SCAN": 0.53, "HSE06": 0.53, "PBEsol": 0.48}, "initial-state_part_in_r²SCAN_eV": 0.51, "final-state_part_in_r²SCAN_eV": 0.02}], "in_r²SCAN": {"bader_charge_without_and_with_the_hole_e": [1.9, 2.31], "correction_for_the_hole's_images_already_included_eV": 1.74}}, {"line": "O 1s", "atom": "O8", "which_is": "surface O bonded to 3 In, and to Ta of the species", "atoms_like_it_with_itself": 1, "bond_lengths_ang": {"In": [2.13, 2.18, 2.28], "species Ta": [2.05]}, "height_over_the_clean_face's_outermost_heavy_atom_ang": -0.5, "binding_energy_eV": {"r²SCAN": 535.78, "HSE06": 535.76, "PBEsol": 535.89}, "shifts": [{"from": "the substrate's own line", "eV": {"r²SCAN": 0.84, "HSE06": 0.86, "PBEsol": 0.78}, "initial-state_part_in_r²SCAN_eV": 0.58, "final-state_part_in_r²SCAN_eV": 0.26}], "in_r²SCAN": {"bader_charge_without_and_with_the_hole_e": [-1.28, -0.81], "correction_for_the_hole's_images_already_included_eV": 1.83}}, {"line": "In 3d5/2", "atom": "In9", "which_is": "surface In bonded to 4 O, and to Cl of the species", "atoms_like_it_with_itself": 1, "bond_lengths_ang": {"O": [2.06, 2.13, 2.16, 2.16], "species Cl": [2.52]}, "height_over_the_clean_face's_outermost_heavy_atom_ang": -0.9, "binding_energy_eV": {"r²SCAN": 449.82, "HSE06": 449.86, "PBEsol": 449.73}, "shifts": [{"from": "the substrate's own line", "eV": {"r²SCAN": 0.45, "HSE06": 0.48, "PBEsol": 0.44}, "initial-state_part_in_r²SCAN_eV": 0.41, "final-state_part_in_r²SCAN_eV": 0.04}], "in_r²SCAN": {"bader_charge_without_and_with_the_hole_e": [1.85, 2.24], "correction_for_the_hole's_images_already_included_eV": 1.72}}, {"line": "O 1s", "atom": "O10", "which_is": "surface O bonded to In, and to Ta of the species", "atoms_like_it_with_itself": 1, "bond_lengths_ang": {"In": [2.36], "species Ta": [1.77]}, "height_over_the_clean_face's_outermost_heavy_atom_ang": 1.0, "binding_energy_eV": {"r²SCAN": 535.64, "HSE06": 535.6, "PBEsol": 535.7}, "shifts": [{"from": "the substrate's own line", "eV": {"r²SCAN": 0.7, "HSE06": 0.7, "PBEsol": 0.59}, "initial-state_part_in_r²SCAN_eV": 0.44, "final-state_part_in_r²SCAN_eV": 0.26}], "in_r²SCAN": {"bader_charge_without_and_with_the_hole_e": [-1.03, -0.65], "correction_for_the_hole's_images_already_included_eV": 1.94}}], "agreement_of_the_functionals": {"shifts_whose_sign_they_agree_on": 9, "shifts_whose_sign_they_disagree_on": 0, "other_shifts_within_0.1_eV_of_zero_in_one_or_more": 1, "their_mean_span": "0.06 eV, or 4% of the shifts' mean size"}, "clean_face's_top_atoms'_binding_energies_in_r²SCAN_eV": ["O bonded to 3 In, 0.0 Å deep: 534.11", "In bonded to 6 O, 0.8 Å deep: 448.85", "In bonded to 6 O, 1.1 Å deep: 449.18", "In bonded to 5 O, 0.9 Å deep: 449.55", "O bonded to 4 In, 1.8 Å deep: 534.76", "O bonded to 3 In, 0.4 Å deep: 534.51", "O bonded to 3 In, 0.5 Å deep: 534.94"], "structure": {"about": "In Å, with z along the outward normal. The atoms with lines are numbered, and the rest of the species and the slab's nearest atoms follow.", "cell_ang": [[14.324, 0.0, 0.0], [-7.162, 12.405, 0.0], [0.0, 0.0, 22.0]], "atoms": ["Ta1 0.00 0.00 0.00", "Cl2 -2.21 -3.76 -0.60", "Cl3 2.83 0.26 -0.15", "Cl4 0.80 -2.40 -0.33", "Cl5 -0.12 -0.73 2.18", "In6 2.33 0.79 -2.57", "In7 0.47 -2.10 -2.81", "O8 0.43 0.03 -2.00", "In9 -3.40 -2.51 -2.44", "O10 -1.68 -0.08 -0.56", "Cl 0.20 2.23 0.57", "O -3.00 -4.28 -3.41", "O 4.20 1.44 -3.25", "O 0.26 -4.16 -3.11", "O -5.25 -3.47 -1.96", "O -4.77 -1.17 -3.43", "O -1.67 -1.50 -3.23", "O 0.58 -2.14 -4.98", "In -1.51 0.61 -2.81", "O 2.08 2.91 -2.16", "O 2.55 -1.44 -3.06", "O 1.88 0.79 -4.73", "In -1.43 -5.53 -2.57", "O -1.29 2.56 -2.10", "In -4.78 -5.45 -2.45", "In 3.76 1.85 -5.33", "In 4.05 3.61 -2.43", "In -1.39 -1.41 -5.51", "O -1.04 0.65 -4.95", "In 2.49 -1.24 -5.36", "In 0.14 -4.29 -5.37", "In -6.77 -2.14 -2.59", "O 4.01 5.68 -2.06", "In 0.26 3.92 -2.43"]}, "run_times": ["the ground state of a slab in VASP, in PBEsol and then r²SCAN and then HSE06, with its answer to a field (126 atoms): 4,802 s on 16 vCPUs (AMD EPYC).", "a core hole of a slab in VASP, in PBEsol and then r²SCAN and then HSE06, 10 runs (126 atoms): 1,831 to 3,330 s each on 16 vCPUs (AMD EPYC, Intel Xeon)."]}